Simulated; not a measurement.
{"formula": "Ag2CdGeTe3Se", "space_group": "Cm", "property": "point defect", "of": {"defect": "interstitial H"}, "method": {"name": "r²SCAN+rVV10 supercell at one k-point, searched from several starting structures in PBEsol, corrected for its size, and set against HSE06's band edges", "program": "VASP 6.6.1, with our DFT code for the band edges and the permittivity, and pydefect 0.10.1 for the correction", "known_error": "Hydrogen's levels were 0.07 eV from measured ones on average in eight semiconductors; formation energies were 0.5 eV off for Schottky and Frenkel pairs, nearly all in halides, and a like calculation of neutral oxygen vacancies was 0.8 eV off."}, "notes": ["Charges from +1 to −1 were calculated, in a supercell of 48 atoms whose images lie 11.6 Å apart. There, at one mean-value k-point, away from Γ, VASP relaxed twelve defect structures with PBEsol, and then, with r²SCAN+rVV10, the best at each charge that the defect held. A relaxation stops, often at its first step in the second functional, once it is predicted to gain under 4 meV more in the first or 8 meV in the second, and that gain is counted. One that runs out of steps may have up to 50 meV left. The size correction (after Kumagai and Oba) uses a static permittivity of 11.3 to 12.0 by axis, from our DFT code's perturbation theory with r²SCAN. That functional gives this crystal a direct gap of only 0.30 eV, so the permittivity is a rough one, from a coarse k-mesh that avoids the points of high symmetry.", "H₂ is taken as no richer than at 1000 K and 1 bar, and all else is at 0 K.", "The remaining notes are on the crystal's structure and ground state.", "The ground state's two gaps alone don't show whether spin–orbit coupling has inverted the bands.", "r²SCAN+rVV10 puts Cu's and Ag's filled d levels too high, so such a compound's gap is typically 0.6 to 1.1 eV too narrow, and can close.", "With spin–orbit coupling a gap in r²SCAN+rVV10 is usually too narrow, unless the bands are inverted, so it needn't be nearer the real one than the gap without."], "caution": "Some of these results are doubtful; see the notes after them.", "values": {"host_band_gap_eV": 0.64, "stable_charges": [1, -1], "further_charges_may_be_stable": true, "transition_levels": [{"charges": "+1/-1", "above_valence_band_eV": 0.56, "below_conduction_band_eV": 0.08}], "formation_energy_with_fermi_level_at_valence_band_top_eV": {"+1": 1.17, "-1": 2.28}, "formation_energy_with_fermi_level_in_mid_gap_eV": 1.48, "growth_for_these_energies": {"favours_the_defect": "most", "chemical_potentials_from_elements_at_0_K_eV": {"H": -0.71}, "in_equilibrium_with": ["H₂ gas at 1000 K and 1 bar"]}}, "structure": {"cell": {"a": 8.714, "b": 8.848, "c": 7.561, "beta": 124.39}, "sites": [["Ag", "4b", 0, 0.2339, 0], ["Cd", "2a", 0.5094, 0, 0.4776], ["Ge", "2a", 0.0196, 0, 0.4802], ["Te", "2a", 0.6554, 0, 0.2217], ["Te", "4b", 0.1229, 0.234, 0.7317], ["Se", "2a", 0.1312, 0, 0.2537]], "relaxed_in": "r²SCAN+rVV10", "starting_structure": "a calculated one from the Open Quantum Materials Database"}, "ground_state": {"method": "r²SCAN+rVV10", "program": "our DFT code", "energy_above_hull_meV_per_atom": 27, "magnetic_order": "none"}, "notes_on_the_results": {"notes": ["Aligned by the mean electrostatic potential, HSE06's valence-band top lies 0.27 eV below r²SCAN+rVV10's, and its conduction-band bottom 0.14 eV above r²SCAN+rVV10's, whose gap is 0.23 eV with the supercell's settings. These values leave out spin–orbit coupling, which narrows the ground state's gap by 0.11 eV. Unless it is said below, a deep level stays put while those edges move, so its depth changes by that edge's shift.", "The level (+1/−1) takes more than one electron at once, but there the charge 0 lies 0.07 eV higher by a hydrogen-like estimate, so near that a negative U isn't shown.", "At a charge of +1, it has 1 Se at 1.53 Å, and one Ag atom has moved 0.7 Å away from it. At a charge of −1, it has 1 Ge at 1.58 Å, and one Ge atom has moved 1.0 Å towards it.", "The level (+1/−1) lies so near the conduction-band bottom that the charge −1 may not be stable. Only its likeliest places were calculated, so a lower one may have been missed. Only the nearest neighbours are listed, so longer bonds may be left out."]}, "run_times": {"this_property": ["Our DFT code, r²SCAN single point, 2 runs (8 atoms): 9 s (36 k-points) and 26 s (180 k-points) on 4 vCPUs (AMD EPYC).", "Our DFT code, r²SCAN single point with band energies (8 atoms, 100 k-points, bands at 147 k-points): 17 s on 16 vCPUs (AMD EPYC).", "Our DFT code, r²SCAN single point with band energies, 3 runs (8 atoms): from 18 s (75 k-points, bands at 4 k-points) to 22 s (100 k-points, bands at 30 k-points) on 4 vCPUs (AMD EPYC), summing to 59 s.", "Our DFT code, HSE06 single point with band energies, 2 runs (8 atoms, 75 k-points): 2.5 min (bands at 3 k-points) and 5.2 min (bands at 5 k-points) on 16 vCPUs (AMD EPYC).", "Our DFT code, HSE06 single point (8 atoms, 75 k-points): 2.1 min on 16 vCPUs (AMD EPYC).", "Our DFT code, r²SCAN DFPT permittivity and Born charges with their ground state (8 atoms, 32 k-points): 3.3 min on 16 vCPUs (AMD EPYC).", "Our DFT code, r²SCAN DFPT Γ-point phonons with their ground state (8 atoms, 32 k-points): 12 min on 16 vCPUs (AMD EPYC).", "pydefect, finite-size charge corrections, 16 runs: 2 to 3 s each on 4 vCPUs, summing to 40 s.", "Its runs, timed or not, include those on the perfect crystal, and any on an element, but not those behind its hull of competing phases."]}}